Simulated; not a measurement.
{"formula": "CoNi3Zn", "space_group": "P2_1/m", "property": "orbital make-up of the electronic states", "method": {"name": "r²SCAN, with Löwdin's projections of the states", "program": "our DFT code", "known_error": "In our tests on 61 crystals, our DFT code and VASP agreed within 0.05 eV on a centre and 1 point on a share nine times in ten, but another choice of orbitals often changes a share by 10 to 60% of itself, and typically moves a centre by 0.1 eV, or by 0.3 for an early metal's d and 0.7 for a metal's p."}, "notes": ["Our DFT code projects the states on free atoms' orbitals, made orthogonal by Löwdin's method, and our own script averages over energy, so counts and shares are approximate.", "A shell's centre is the mean energy of the middle 80% of its filled states, over all its element's atoms, and its marks are the means around their 10% and 90% points. Its count includes its share of the bonds, so a formally empty shell has one too.", "In our tests against measurement (in arXiv:1505.05245 and arXiv:2007.11150), r²SCAN put the d states of Zn and Cd 1.6 to 3.2 eV too high.", "Energies are from the Fermi level, and states are counted down to −12 eV, or −17 for Zn 3d. A shell may have gaps between its marks, so its centre is a mean and needn't be a level. Weight in a distant band can pull a mark far out, and the centre too.", "Densities of states are of both spins, and are converged to about 5%, except beside narrow peaks and in dips. Those at the Fermi level are averaged over about 0.1 eV, so beside a steep edge they take in its tail.", "The rest of the states lies in shells that aren't named, such as most elements' outer s, or in no orbital, as between the atoms. Most metals' empty p shells aren't projected on, so their neighbours' counts and shares take in part of that weight.", "The remaining notes are on the crystal's structure and ground state.", "r²SCAN puts the magnetic metals Cr, Fe and Co too low in energy beside many of their compounds, so one that has been made can seem unstable, most of all where that element is among its competing phases.", "r²SCAN can give a metal moments that are too large, or that the real one lacks, and can choose the wrong order."], "values": {"filled_shells": {"Co 3d": {"electrons_per_atom": 7.7, "centre_eV": -2.85, "lower_mark_eV": -4.7, "upper_mark_eV": -0.8}, "Ni 3d": {"electrons_per_atom": 8.9, "centre_eV": -2.04, "lower_mark_eV": -3.9, "upper_mark_eV": -0.7}, "Zn 3d": {"electrons_per_atom": 10.0, "centre_eV": -7.42, "lower_mark_eV": -7.6, "upper_mark_eV": -6.7}}, "states_at_the_fermi_level_per_eV_per_atom": 0.91, "mean_states_per_eV_per_atom_in_ranges_from_the_fermi_level": {"−1.5 to 0 eV": 1.63, "−0.3 to 0 eV": 0.99, "0 to 0.3 eV": 0.87, "0 to 1.5 eV": 0.65}, "shares_at_the_fermi_level_percent": {"Ni 3d": 63, "Co 3d": 23, "the rest": 14}, "states_at_the_fermi_level_per_eV_per_atom_of_its_element": {"Co 3d": 1.05, "Ni 3d": 0.95, "Zn 3d": 0.02}}, "structure": {"cell": {"a": 4.359, "b": 4.071, "c": 6.531, "beta": 108.35}, "sites": [["Co", "2e", 0.1325, 0.25, 0.089], ["Ni", "2e", 0.3366, 0.25, 0.4928], ["Ni", "2e", 0.5358, 0.25, 0.8975], ["Ni", "2e", 0.9286, 0.25, 0.7004], ["Zn", "2e", 0.7402, 0.25, 0.3005]], "relaxed_in": "r²SCAN", "starting_structure": "a calculated one from the Alexandria database"}, "ground_state": {"method": "r²SCAN", "program": "our DFT code", "energy_above_hull_meV_per_atom": 74, "magnetic_order": "ferromagnetic"}, "notes_on_the_results": {"notes": ["Within 1.5 eV of the Fermi level the density of states, per eV and atom and averaged over about 0.1 eV, is highest (2.39) at −1.25 eV. Within 1.5 eV of the Fermi level it is lowest (0.33) at the upper end of that range."]}, "run_times": {"this_property": ["Our DFT code, r²SCAN single point with density of states (10 atoms, 486 k-points, 2,816-point k-mesh for the density of states, spin-polarised): 1.9 min on 16 vCPUs (AMD EPYC)."]}}